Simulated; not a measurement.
{"reaction": "InMe2(iPr) → InMe2 + iPr", "what": "Loss of iPr from isopropyldimethylindium as a radical, in the gas", "ligands": {"Me": "methyl", "iPr": "isopropyl"}, "about": "Each species is calculated as one uncharged molecule in vacuum, in its lowest form found, whatever its form in a real solid, liquid or vapour. Molecules are chosen to fill series, and some have never been made.", "series": ["Loss of iPr from MMe2(iPr) as a radical, in the gas", "Loss of X from InMe2X as a radical, in the gas", "Loss of iPr from In(iPr)Z2 as a radical, in the gas"], "method": {"program": "The DFT code, in Gaussian basis sets, with all electrons and scalar relativity (X2C).", "structures": "Shapes, conformers and spins were searched with the learned potential OrbMol-v2. The lowest few of each spin were then relaxed in PBE0-D3(BJ), which also gave the harmonic vibrations. That used x2c-TZVPPall on C and H, and the energies' basis on other atoms.", "energies": "Single points on those structures, each with a search for lower electronic states, in x2c-TZVPPall (quadruple zeta from K on) with added diffuse functions, and with no counterpoise correction. Open shells are unrestricted, and so is a singlet where that lowers it. Each species has the spin that is lowest in ωB97M-V, which is the main method. ωB97M(2) is a double hybrid.", "CCSD(T)": "On restricted Hartree–Fock orbitals, in x2c-TZVPPall, plus MP2's change on going to x2c-QZVPPall with added diffuse functions. Hf to Hg instead have cc-pwCVTZ-PP and cc-pwCVQZ-PP, with core potentials. The valence is correlated, with any shells just under it, and the rest is frozen. It isn't extrapolated to a complete basis.", "thermal_terms": "An ideal gas at 1 bar, of rigid rotors with PBE0-D3(BJ)'s unscaled harmonic vibrations. The entropy of modes under about 100 cm⁻¹ is damped by Grimme's formula. Only one conformer counts, so entropies and free energies of floppy molecules are rough. All the methods share these terms, and the spin–orbit shift.", "charges_and_bond_orders": "Intrinsic charges and spin populations come from the DFT code's own form of intrinsic atomic orbitals, and bond orders are Wiberg–Mayer indices in similar orbitals.", "spin_orbit_coupling": "Its shift is that of self-consistent two-component PBE0, in a triple-zeta basis with spin–orbit core potentials on heavy atoms. A light degenerate radical has its first-order lowering instead, and a free F, Cl or Br atom has its hydride's shift plus that lowering (an atom's from the DFT code's built-in PBE atom)."}, "check_against_measurements": "This reaction counts as unchecked, as the check had too few cases like it. On 36 measured main-group bond enthalpies (nearly all to H, halogens or alkyls, and none of them to Ga or In), ωB97M-V is off by a mean of 10 kJ/mol (3.1%), and passes the marks that were set beforehand.", "check_of_the_search": "Of 139 random reactions that were searched again, with 2.5 times the effort and other random starts, 0 of 263 species and 2 of 32 saddles came out over 4 kJ/mol lower. The largest fall in a barrier was 41 kJ/mol (13%). The reaction enthalpies moved by a mean of 0.1 kJ/mol (0.04%). That leaves out 1 whose repeat hadn't ended.", "products_less_reactants": {"enthalpy_at_298_K_kJ_per_mol": {"ωB97M-V": 225.9, "PBE0-D3(BJ)": 209.7, "r²SCAN-D4": 192.6, "ωB97M(2)": 230.4, "CCSD(T)": 230.1}, "agreement": "The 5 values agree on its sign. They span 38 kJ/mol, or 17% of ωB97M-V's.", "its_parts_kJ_per_mol": {"ωB97M-V electronic energy": 237.9, "spin–orbit shift": 0.0, "PBE0-D3(BJ) zero-point energy": -14.3, "heating to 298 K": 2.3}, "PBE0-D3(BJ)_entropy_at_298_K_J_per_mol_K": 173, "ωB97M-V_Gibbs_energy_at_1_bar_kJ_per_mol": {"298 K": 174, "500 K": 138, "700 K": 102}, "D3(BJ)_dispersion's_part_of_PBE0's_value_kJ_per_mol": 10.7}, "the_broken_bond_in_PBE0-D3(BJ)": {"ligand": "iPr", "distances_Å": {"In–C": 2.191}, "bond_order": 0.79, "relaxed_force_constant_N_per_m": 169, "ligand's_intrinsic_charge_e": -0.3, "ligand's_Bader_charge_e": -0.39, "electronic_energy_to_part_the_unrelaxed_fragments_kJ_per_mol": 259, "their_relaxation_afterwards_kJ_per_mol": {"the rest": -1, "the ligand": -36}}, "ceilings_on_the_rate": {"method": "A rough ceiling, as no path was searched: the equilibrium constant, times the rate at which the two products would rejoin if every collision of hard spheres 5 Å across did so, and at most kT/h. A barrier to rejoining, a change of spin or the need to line up makes the real rate lower, perhaps by powers of ten. It's the forward rate alone, in the high-pressure limit, so a small molecule at a reactor's pressure can be far slower, and a surface far faster. The rates aren't checked against measurements, and an error of 10 kJ/mol changes one 8-fold at 300 °C. The methods share their entropies, whose error can be tenfold too, and isn't in the spread.", "200 °C": {"log10_of_the_rate_per_s": {"ωB97M-V": -5.9, "PBE0-D3(BJ)": -4.2, "r²SCAN-D4": -2.3, "ωB97M(2)": -6.5, "CCSD(T)": -6.4}, "spread_across_methods_in_powers_of_ten": 4.2, "in_ωB97M-V": {"set_by": "the products' parting", "ΔH_kJ_per_mol": 225, "log10_of_the_prefactor_of_exp(−ΔH/RT)_per_s": 18.9}}, "300 °C": {"log10_of_the_rate_per_s": {"ωB97M-V": -1.6, "PBE0-D3(BJ)": -0.1, "r²SCAN-D4": 1.4, "ωB97M(2)": -2.0, "CCSD(T)": -2.0}, "spread_across_methods_in_powers_of_ten": 3.4, "in_ωB97M-V": {"set_by": "the products' parting", "ΔH_kJ_per_mol": 224, "log10_of_the_prefactor_of_exp(−ΔH/RT)_per_s": 18.8}}, "400 °C": {"log10_of_the_rate_per_s": {"ωB97M-V": 1.5, "PBE0-D3(BJ)": 2.7, "r²SCAN-D4": 4.0, "ωB97M(2)": 1.1, "CCSD(T)": 1.1}, "spread_across_methods_in_powers_of_ten": 2.9, "in_ωB97M-V": {"set_by": "the products' parting", "ΔH_kJ_per_mol": 223, "log10_of_the_prefactor_of_exp(−ΔH/RT)_per_s": 18.8}}}, "species": [{"species": "InMe2(iPr)", "name": "isopropyldimethylindium", "formula": "C5H13In", "spin": "singlet", "starts_relaxed": {"by the learned potential": 24, "by DFT, until clearly higher": 2}, "in_PBE0-D3(BJ)": {"bonds_to_the_centre": [{"ligand": "Me", "count": 2, "distances_Å": {"In–C": 2.167}, "bond_order": 0.85, "relaxed_force_constant_N_per_m": 182, "ligand's_intrinsic_charge_e": -0.33}, {"ligand": "iPr", "count": 1, "distances_Å": {"In–C": 2.191}, "bond_order": 0.79, "relaxed_force_constant_N_per_m": 169, "ligand's_intrinsic_charge_e": -0.3}], "angles_degrees": {"C–In–C": [119, 120, 121]}, "centre's_charge_e": {"intrinsic": 0.97, "Bader": 1.22}, "dipole_moment_D": 0.23, "highest_filled_level_eV": -6.33, "orbital_gap_eV": 5.37, "zero_point_energy_kJ_per_mol": 426.5, "entropy_at_298_K_J_per_mol_K": 454, "strongest_harmonic_infrared_bands_[cm⁻¹,km/mol]": [[675, 52], [727, 86], [3004, 144], [3067, 73], [3101, 59]], "atoms_Å": "In 0.000 0.000 0.000; C 0.643 -0.597 -1.981; H -0.080 -1.260 -2.456; H 1.596 -1.127 -1.912; H 0.797 0.278 -2.615; C -1.461 -1.165 1.097; H -2.107 -0.520 1.693; H -2.076 -1.765 0.427; H -0.945 -1.842 1.782; C -0.254 2.701 1.475; C 0.841 1.818 0.889; C 1.712 2.587 -0.093; H -0.857 2.177 2.219; H 0.169 3.589 1.962; H -0.937 3.067 0.701; H 1.472 1.468 1.714; H 1.136 2.936 -0.956; H 2.535 1.982 -0.481; H 2.152 3.478 0.374"}}, {"species": "InMe2", "name": "dimethylindium", "formula": "C2H6In", "spin": "doublet", "⟨S²⟩_in_ωB97M-V": 0.754, "starts_relaxed": {"by the learned potential": 16, "by DFT, until clearly higher": 1}, "in_PBE0-D3(BJ)": {"bonds_to_the_centre": [{"ligand": "Me", "count": 2, "distances_Å": {"In–C": 2.196}, "bond_order": 0.87, "relaxed_force_constant_N_per_m": 154, "ligand's_intrinsic_charge_e": -0.31}], "angles_degrees": {"C–In–C": [118]}, "centre's_charge_e": {"intrinsic": 0.63, "Bader": 0.77}, "centre's_intrinsic_spin_population": 0.71, "dipole_moment_D": 0.25, "highest_filled_level_eV": -4.88, "orbital_gap_eV": 2.68, "zero_point_energy_kJ_per_mol": 181.3, "entropy_at_298_K_J_per_mol_K": 340, "strongest_harmonic_infrared_bands_[cm⁻¹,km/mol]": [[467, 48], [718, 47], [3043, 39], [3134, 24], [3164, 14]], "atoms_Å": "In 0.000 0.000 0.000; C 1.225 0.946 -1.559; H 1.843 1.720 -1.097; H 1.878 0.186 -1.992; H 0.613 1.384 -2.345; C 0.968 -0.555 1.892; H 0.259 -0.539 2.718; H 1.372 -1.564 1.794; H 1.788 0.138 2.093"}}, {"species": "iPr", "name": "isopropyl radical", "formula": "C3H7", "smiles": "C[CH]C", "spin": "doublet", "⟨S²⟩_in_ωB97M-V": 0.754}], "run_times": ["search over shapes, conformers and spins, with the learned potential OrbMol-v2, 3 runs (9 to 19 atoms): 12 to 68 s each on 4 vCPUs (AMD EPYC, Intel Xeon).", "PBE0-D3(BJ) relaxations and vibrations, in the DFT code (19 atoms): 164 s on 8 vCPUs (AMD EPYC).", "single points in four functionals, with PBE0's charges and bond orders, in the DFT code (19 atoms): 98 s on 8 vCPUs (AMD EPYC).", "PBE0-D3(BJ) relaxations and vibrations, in the DFT code, 2 runs (9 to 10 atoms): 15 to 76 s each on 4 vCPUs (AMD EPYC).", "single points in four functionals, with PBE0's charges and bond orders, in the DFT code, 2 runs (9 to 10 atoms): 28 to 70 s each on 4 vCPUs (AMD EPYC).", "PBE0 single points without and with spin–orbit coupling, in the DFT code (19 atoms): 15 s on 8 vCPUs (AMD EPYC).", "CCSD(T) in a triple-zeta basis, and MP2 in a quadruple-zeta one, in the DFT code (19 atoms): 258 s on 16 vCPUs (AMD EPYC).", "PBE0 single points without and with spin–orbit coupling, in the DFT code, 2 runs (9 to 10 atoms): 13 to 22 s each on 4 vCPUs (AMD EPYC).", "CCSD(T) in a triple-zeta basis, and MP2 in a quadruple-zeta one, in the DFT code, 2 runs (9 to 10 atoms): 24 to 49 s each on 8 vCPUs (AMD EPYC).", "PBE0-D3(BJ) single points of the two unrelaxed fragments, in the DFT code (9 atoms): 10 s on 4 vCPUs (AMD EPYC)."]}